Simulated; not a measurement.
{"formula": "MgHfZr6", "space_group": "P4/mmm", "property": "relaxed structure and formation energy", "method": {"name": "r²SCAN", "program": "dft", "known_error": "On alloys and other crystals with few anions or none in our tests, it missed measured formation enthalpies by 0.05 eV per atom and volumes by 1.5% on average. Its competing phases and elements may have used any of our builds. Put on one zero, their energies agreed within 0.13 meV per atom in nine of ten, but about one magnetic run in fifty ended in another state."}, "notes": ["A learned potential took the relaxation's first steps, and DFT finished it. No distortion of lower symmetry was looked for, except any that an order of spins or orbitals brings, so the crystal may be unstable against one.", "The values with spin–orbit coupling rest on a further run, with no atom moved. All the others leave it out.", "The hull is built from a list of measured and predicted phases of these elements, in the same method. Most of those were relaxed by a learned potential and then loosely by DFT, which in a few left the potential's cell as it was.", "In our tests the cohesive energies of 22 transition metals missed by 0.4 eV per atom on average, and a compound carries its elements' errors in proportion.", "The states at the Fermi level are averaged over about 0.1 eV.", "A label such as Zr1 counts that element's sites, in the structure's order.", "The formation energy is relative to hcp Mg, hcp Hf and ω-Zr (lower in r²SCAN than its usual form).", "Our list of phases has no other structure of this formula, so none was compared."], "values": {"formation_energy_eV_per_atom": 0.05, "energy_above_hull_meV_per_atom": 67, "cohesive_energy_eV_per_atom": 5.23, "band_gap_eV": 0.0, "states_at_fermi_level_per_eV_per_atom": 1.24, "unenhanced_sommerfeld_coefficient_mJ_per_K2_per_mol_of_atoms": 2.93, "density_g_per_cm3": 6.8, "volume_Å3_per_atom": 22.89, "magnetic_order": "none", "formation_energy_with_spin_orbit_eV_per_atom": 0.048, "band_gap_with_spin_orbit_eV": 0.0, "states_at_fermi_level_with_spin_orbit_per_eV_per_atom": 1.24, "dimensions_of_bonding": 3, "is_polar": false, "nearest_neighbours_Å": {"Hf–Zr": 3.18, "Zr–Zr": 3.18, "Mg–Zr": 3.19}, "neighbours": {"Mg": "12 Zr (4 at 3.19 and 8 at 3.20 Å) [cuboctahedron]", "Hf": "12 Zr (8 at 3.18 and 4 at 3.19 Å) [cuboctahedron]", "Zr1": "4 Mg at 3.19 Å and 8 Zr at 3.20 Å [cuboctahedron]", "Zr2": "8 Zr at 3.18 Å and 4 Hf at 3.19 Å [cuboctahedron]", "Zr3": "2 Hf at 3.18 Å, 8 Zr (2 at 3.18, 4 at 3.19 and 2 at 3.20 Å) and 2 Mg at 3.20 Å [cuboctahedron]"}, "lowest_mixture_of_other_formulas": [{"formula": "HfZr2", "space_group": "P6/mmm", "share_of_atoms": 0.375, "formation_energy_eV_per_atom": -0.03, "structure_is_from": "OQMD"}, {"formula": "Zr", "share_of_atoms": 0.375}, {"formula": "MgZr", "space_group": "P4/nmm", "share_of_atoms": 0.25, "formation_energy_eV_per_atom": -0.023, "structure_is_from": "OQMD"}], "energy_above_that_mixture_meV_per_atom": 67}, "structure": {"cell": {"a": 4.508, "c": 9.013}, "sites": [["Mg", "1a", 0, 0, 0], ["Hf", "1b", 0, 0, 0.5], ["Zr", "1c", 0.5, 0.5, 0], ["Zr", "1d", 0.5, 0.5, 0.5], ["Zr", "4i", 0, 0.5, 0.2518]], "relaxed_in": "r²SCAN", "before_relaxation": {"source": "a calculated one from the Alexandria database", "space_group": "P4/mmm", "cell": {"a": 4.51, "c": 8.976}, "sites": [["Mg", "1a", 0, 0, 0], ["Hf", "1b", 0, 0, 0.5], ["Zr", "1c", 0.5, 0.5, 0], ["Zr", "1d", 0.5, 0.5, 0.5], ["Zr", "4i", 0, 0.5, 0.252]]}}, "notes_on_the_results": {"notes": ["No lower state came from starting with parallel or opposed spins."]}, "run_times": {"relaxation_and_ground_state": ["The learned potential PET-MAD, first guess at the structure, which DFT may not use (8 atoms): 17 s on 4 vCPUs (AMD EPYC).", "r²SCAN single point, 21 runs: from 9 s (8 atoms, 192 k-points, light settings) to 33 s (16 atoms, 98 k-points, spin-polarised, light settings) on 4 vCPUs (AMD EPYC), summing to 5.4 min.", "r²SCAN single point (16 atoms, 128 k-points, spin-polarised, light settings): 19 s on 16 vCPUs (AMD EPYC).", "r²SCAN relaxation (8 atoms, 192 k-points, 5 steps): 20 s on 4 vCPUs (AMD EPYC).", "r²SCAN single point with band energies (8 atoms, 216 k-points, bands at 126 k-points): 23 s on 4 vCPUs (AMD EPYC).", "r²SCAN single point with density of states (8 atoms, 128 k-points, 1,024-point k-mesh for the density of states): 18 s on 4 vCPUs (AMD EPYC).", "r²SCAN+SOC single point with density of states (8 atoms, 128 k-points, 1,024-point k-mesh for the density of states): 17 s on 16 vCPUs (AMD EPYC).", "Together these used 36 vCPU-minutes."]}}